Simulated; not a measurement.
{"formula": "Pb3As2Se6", "space_group": "P-3", "property": "orbital make-up of the electronic states", "method": {"name": "r²SCAN+rVV10, with Löwdin's projections of the states", "program": "our DFT code", "known_error": "In our tests on 61 crystals, our DFT code and VASP agreed within 0.05 eV on a centre and 1 point on a share nine times in ten, but another choice of orbitals often changes a share by 10 to 60% of itself, and typically moves a centre by 0.1 eV, or by 0.3 for an early metal's d and 0.7 for a metal's p."}, "notes": ["Our DFT code projects the states on free atoms' orbitals, made orthogonal by Löwdin's method, and our own script averages over energy, so counts and shares are approximate.", "A shell's centre is the mean energy of the middle 80% of its filled states, over all its element's atoms, and its marks are the means around their 10% and 90% points. Its count includes its share of the bonds, so a formally empty shell has one too.", "Energies are from the valence-band top, and states are counted down to −17 eV. A shell may have gaps between its marks, so its centre is a mean and needn't be a level. Weight in a distant band can pull a mark far out, and the centre too.", "The shares of the highest filled and the lowest empty state are means over any states that are degenerate with them. Those within 0.3 eV can differ, since a flatter band nearby can outweigh that state.", "The rest of the states lies in shells that aren't named, such as most elements' outer s, or in no orbital, as between the atoms.", "These states are calculated without spin–orbit coupling, which would split Pb 6p and Se 4p.", "The remaining notes are on the crystal's structure and ground state.", "Without spin–orbit coupling, the gap in r²SCAN+rVV10 of a compound of Pb, Bi or Po can be far wider than the real one, as it is in PbTe and Bi₂Te₃.", "With spin–orbit coupling a gap in r²SCAN+rVV10 is usually too narrow, so it needn't be nearer the real one than the gap without."], "structure": {"cell": {"a": 7.339, "c": 6.88}, "sites": [["Pb", "1a", 0, 0, 0], ["Pb", "2d", "1/3", "2/3", 0.3863], ["As", "2d", "1/3", "2/3", 0.9032], ["Se", "6g", 0.0856, 0.3581, 0.7266]], "relaxed_in": "r²SCAN+rVV10", "starting_structure": "a calculated one from the Alexandria database"}, "values": {"filled_shells": {"Pb 6s": {"electrons_per_atom": 2.0, "centre_eV": -7.92, "lower_mark_eV": -10.0, "upper_mark_eV": -2.3}, "Pb 6p": {"electrons_per_atom": 1.6, "centre_eV": null, "lower_mark_eV": null, "upper_mark_eV": -1.9}, "As 4s": {"electrons_per_atom": 1.8, "centre_eV": -11.59, "lower_mark_eV": -15.2, "upper_mark_eV": -5.2}, "As 4p": {"electrons_per_atom": 2.9, "centre_eV": null, "lower_mark_eV": null, "upper_mark_eV": -2.3}, "Se 4p": {"electrons_per_atom": 4.4, "centre_eV": -2.98, "lower_mark_eV": -6.3, "upper_mark_eV": -1.2}}, "shares_within_0.3_eV_of_the_valence_band_top_percent": {"Se 4p": 73, "Pb 6s": 18, "Pb 6p": 4, "As 4s": 2, "As 4p": 2, "the rest": 1}, "shares_within_0.3_eV_of_the_conduction_band_bottom_percent": {"Pb 6p": 38, "Se 4p": 26, "As 4p": 18, "As 4s": 6, "Pb 6s": 1, "the rest": 11}, "shares_of_the_highest_filled_state_percent": {"Se 4p": 77, "Pb 6s": 19, "As 4s": 2, "As 4p": 1, "Pb 6p": 1}, "shares_of_the_lowest_empty_state_percent": {"Pb 6p": 38, "Se 4p": 26, "As 4p": 17, "As 4s": 8, "Pb 6s": 1, "the rest": 10}}, "ground_state": {"method": "r²SCAN+rVV10", "program": "our DFT code", "energy_above_hull_meV_per_atom": 48, "magnetic_order": "none"}, "notes_on_the_results": {"notes": ["Part of Pb 6p lies far down, among the s bands, which pull its lower mark down to −13.0 eV, and can pull its centre too, which comes out at −4.40 eV, so neither is given as a value.", "Part of As 4p lies far down, among the s bands, which pull its lower mark down to −11.8 eV, and can pull its centre too, which comes out at −4.92 eV, so neither is given as a value."]}, "run_times": {"this_property": ["Our DFT code, r²SCAN+rVV10 single point with density of states (11 atoms, 5×5×5 k-mesh, 648-point k-mesh for the density of states): 14 s on 16 vCPUs (AMD EPYC)."]}}